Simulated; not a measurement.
{"series": "Nb on As's site in different crystals", "what_changes": "the host, in order of its band gap", "about": "These values are gathered from the members' own records, and the series may have further members that aren't given here. A pair of members is compared in the methods that have both. The methods disagree on it if two put it in opposite orders, each by more than any stated margin, and it's otherwise too close to tell if one is within that margin. Signs are counted likewise. A percentage is null where the mean size is within the margin. Agreement between methods doesn't show that they're right.", "quantities": [{"quantity": "the donor level, at which it stops being positive, in eV below the conduction-band bottom", "methods_and_checks": ["Each member is one guest atom in a supercell at one k-point, corrected for the cell's size, and usually by a larger cell in r²SCAN, which in narrow gaps has four. With VASP its structures were searched for in PBEsol and relaxed in r²SCAN, with rVV10 where that is named. The hybrids HSE06 and DD-RSH-CAM, in our DFT code, start mainly from those and from each other's, and r²SCAN's levels are set against HSE06's band edges, so the three aren't independent. Spin–orbit coupling is left out. Where an element has several sites, members may be on different ones. A value that isn't settled is left out, and the members' own records have further doubts. On 104 measured levels r²SCAN was 14% of the gap off on average, which passed our mark. It missed on 3d metals on a site and in Ge. On 105 measured levels HSE06 was 13% of the gap off on average, which passed our mark. It missed on 3d metals on a site, on interstitials and in Ge. On 98 measured levels DD-RSH-CAM was 16% of the gap off on average, which passed our mark. It missed on 3d metals on a site, on interstitials, in Ge, on single acceptors, on interstitial hydrogen and on 3d metals. The tests of the method as it's run here weren't blind: the calculation, and our rules for which values count, were refined after results on those cases had been seen, though nothing was fitted to them. In earlier blind tests against measurement, all three passed our mark on hydrogen and missed it on single donors, and r²SCAN passed it on 3d metals and missed it on single acceptors. A level in the gap is never negative, so the tally of signs says nothing here."], "members": [{"member": "As2Te3 (C2/m)", "note": "It is (+1/−2) in r²SCAN+rVV10 and DD-RSH-CAM. It isn't settled in HSE06.", "r²SCAN+rVV10": 0.14, "DD-RSH-CAM": 0.1}, {"member": "As2Se3 (C2/m)", "r²SCAN+rVV10": 0.39, "HSE06": 0.28, "DD-RSH-CAM": 0.26}, {"member": "As2Se3 (P2_1/c)", "r²SCAN+rVV10": 1.11, "HSE06": 1.16, "DD-RSH-CAM": 1.28}], "agreement": {"margin": 0.05, "all methods": {"on_each_member's_sign": {"agree": 3, "disagree": 0}, "on_each_pair's_order": {"agree": 3, "disagree": 0}}, "DD-RSH-CAM against r²SCAN+rVV10": {"on_each_member's_sign": {"agree": 3, "disagree": 0}, "on_each_pair's_order": {"agree": 3, "disagree": 0}, "mean_difference": 0.0, "mean_absolute_difference_as_percent_of_the_mean_size": 20.7, "mean_absolute_difference_in_changes_between_members_as_percent_of_their_mean_size": 30.9}, "HSE06 against r²SCAN+rVV10": {"on_each_member's_sign": {"agree": 2, "disagree": 0}, "on_each_pair's_order": {"agree": 1, "disagree": 0}, "mean_difference": -0.03, "mean_absolute_difference_as_percent_of_the_mean_size": 10.7, "mean_absolute_difference_in_changes_between_members_as_percent_of_their_mean_size": 22.2}}}, {"quantity": "the acceptor level, at which it turns negative, in eV above the valence-band top", "methods_and_checks": ["Each member is one guest atom in a supercell at one k-point, corrected for the cell's size, and usually by a larger cell in r²SCAN, which in narrow gaps has four. With VASP its structures were searched for in PBEsol and relaxed in r²SCAN, with rVV10 where that is named. The hybrids HSE06 and DD-RSH-CAM, in our DFT code, start mainly from those and from each other's, and r²SCAN's levels are set against HSE06's band edges, so the three aren't independent. Spin–orbit coupling is left out. Where an element has several sites, members may be on different ones. A value that isn't settled is left out, and the members' own records have further doubts. On 104 measured levels r²SCAN was 14% of the gap off on average, which passed our mark. It missed on 3d metals on a site and in Ge. On 105 measured levels HSE06 was 13% of the gap off on average, which passed our mark. It missed on 3d metals on a site, on interstitials and in Ge. On 98 measured levels DD-RSH-CAM was 16% of the gap off on average, which passed our mark. It missed on 3d metals on a site, on interstitials, in Ge, on single acceptors, on interstitial hydrogen and on 3d metals. The tests of the method as it's run here weren't blind: the calculation, and our rules for which values count, were refined after results on those cases had been seen, though nothing was fitted to them. In earlier blind tests against measurement, all three passed our mark on hydrogen and missed it on single donors, and r²SCAN passed it on 3d metals and missed it on single acceptors. A level in the gap is never negative, so the tally of signs says nothing here."], "members": [{"member": "As2Te3 (C2/m)", "note": "It is (+1/−2) in r²SCAN+rVV10 and DD-RSH-CAM. It isn't settled in HSE06.", "r²SCAN+rVV10": 0.62, "DD-RSH-CAM": 0.51}, {"member": "As2Se3 (C2/m)", "r²SCAN+rVV10": 0.8, "HSE06": 0.79, "DD-RSH-CAM": 0.77}, {"member": "As2Se3 (P2_1/c)", "note": "It is (0/−2) in DD-RSH-CAM.", "r²SCAN+rVV10": 1.26, "HSE06": 1.43, "DD-RSH-CAM": 1.59}], "agreement": {"margin": 0.05, "all methods": {"on_each_member's_sign": {"agree": 3, "disagree": 0}, "on_each_pair's_order": {"agree": 3, "disagree": 0}}, "DD-RSH-CAM against r²SCAN+rVV10": {"on_each_member's_sign": {"agree": 3, "disagree": 0}, "on_each_pair's_order": {"agree": 3, "disagree": 0}, "mean_difference": 0.0633, "mean_absolute_difference_as_percent_of_the_mean_size": 17.5, "mean_absolute_difference_in_changes_between_members_as_percent_of_their_mean_size": 68.8}, "HSE06 against r²SCAN+rVV10": {"on_each_member's_sign": {"agree": 2, "disagree": 0}, "on_each_pair's_order": {"agree": 1, "disagree": 0}, "mean_difference": 0.08, "mean_absolute_difference_as_percent_of_the_mean_size": 8.7, "mean_absolute_difference_in_changes_between_members_as_percent_of_their_mean_size": 39.1}}}, {"quantity": "formation energy from the elements at 0 K, with the Fermi level in mid-gap, in eV", "methods_and_checks": ["The guest comes from its element at 0 K, and any atom that it replaces returns to its own, so no compound limits their chemical potentials. The Fermi level is in the middle of HSE06's gap, and each method has its own lowest charge there. The elements have r²SCAN's structures and magnetic orders in each method, but for weak moments and moves worth under 0.05 eV, and any change that r²SCAN found in a larger supercell is added in each. Unless it's noted otherwise, the r²SCAN and rev-vdW-DF2 values are VASP's, shifted by our DFT code's difference from it on single points in r²SCAN. The HSE06 value comes from the same code and supercells as its levels, with no dispersion forces. The rev-vdW-DF2 value comes from single points in VASP on r²SCAN's structures and spins, at each charge within 0.5 eV of the lowest in r²SCAN. HSE06's and rev-vdW-DF2's formation energies haven't been checked against measurements."], "members": [{"member": "As2Te3 (C2/m)", "note": "The charge in mid-gap is +1 in r²SCAN+rVV10, +2 in rev-vdW-DF2.", "r²SCAN+rVV10": -0.81, "rev-vdW-DF2": -0.48}, {"member": "As2Se3 (C2/m)", "note": "HSE06's value rests on elemental Nb, and a hybrid is poorly suited to a metal with partly filled d bands.", "r²SCAN+rVV10": -1.88, "HSE06": -2.13, "rev-vdW-DF2": -1.51}, {"member": "As2Se3 (P2_1/c)", "note": "The charge in mid-gap is 0 in r²SCAN+rVV10, 0 in HSE06, +1 in rev-vdW-DF2. HSE06's value rests on elemental Nb, and a hybrid is poorly suited to a metal with partly filled d bands.", "r²SCAN+rVV10": -0.15, "HSE06": -0.26, "rev-vdW-DF2": 0.12}], "agreement": {"margin": 0.1, "all methods": {"on_each_member's_sign": {"agree": 2, "disagree": 1}, "on_each_pair's_order": {"agree": 3, "disagree": 0}}, "rev-vdW-DF2 against r²SCAN+rVV10": {"on_each_member's_sign": {"agree": 2, "disagree": 1}, "on_each_pair's_order": {"agree": 3, "disagree": 0}, "mean_difference": 0.323, "mean_absolute_difference_as_percent_of_the_mean_size": 34.2, "mean_absolute_difference_in_changes_between_members_as_percent_of_their_mean_size": 5.8}, "HSE06 against r²SCAN+rVV10": {"on_each_member's_sign": {"agree": 2, "disagree": 0}, "on_each_pair's_order": {"agree": 1, "disagree": 0}, "mean_difference": -0.18, "mean_absolute_difference_as_percent_of_the_mean_size": 17.7, "mean_absolute_difference_in_changes_between_members_as_percent_of_their_mean_size": 8.1}}}]}